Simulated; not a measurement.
{"formula": "LiSrBi", "space_group": "Pnma", "property": "Seebeck coefficient against doping and temperature", "of": {"carriers": "holes"}, "method": {"name": "Boltzmann equation at a constant relaxation time, on HSE06's bands with spin–orbit coupling", "program": "The DFT code and BoltzTraP2 26.3.1", "known_error": "In our tests on 16 doped crystals with gaps under 1 eV in r²SCAN, it missed 66 measured coefficients by 20 μV/K in the median, and nine in ten by under 70. Our tests had bands that were fitted to HSE06's levels at fewer k-points. Our checks add no k-points between the lines that a note describes, so a value can occasionally be off by several times what they show, above all where many bands cross near an edge, as in a supercell."}, "notes": ["The undoped values hang on the gap, and the coefficient above all on the assumption that electrons and holes have the same relaxation time. At 300 K they hold only for a perfect crystal, since a real one's defects can outnumber so few carriers.", "Each mass is that of one parabolic band with as many holes and the same conductivity or Seebeck coefficient. Those are of the holes alone, and count the undoped crystal's own among them.", "The values without an axis are for grains of all orientations side by side.", "While one sign of carrier conducts, the coefficient depends on how the relaxation time changes with energy, and not on its length. The second set of values has scattering in proportion to the density of states, which in doped crystals missed measurements by more, nearly always falling short, and sometimes had the wrong sign.", "Doping only moves the Fermi level in the static crystal's bands, which is crude at 10²¹ per cm³. Phonon drag and polarons are left out, and whether the crystal can be so doped or so heated isn't calculated.", "The remaining notes are on the crystal's structure and ground state.", "The ground state's two gaps alone don't show whether spin–orbit coupling has inverted the bands.", "Without spin–orbit coupling, the gap in r²SCAN+rVV10 of a compound of Pb, Bi or Po can be far wider than the real one, as it is in PbTe and Bi₂Te₃.", "With spin–orbit coupling a gap in r²SCAN+rVV10 is usually too narrow, unless the bands are inverted, so it needn't be nearer the real one than the gap without."], "caution": "Some of these results are doubtful; see the notes after them.", "structure": {"cell": {"a": 8.148, "b": 4.894, "c": 8.594}, "sites": [["Li", "4c", 0.1589, 0.25, 0.0753], ["Sr", "4c", 0.0038, 0.25, 0.7077], ["Bi", "4c", 0.276, 0.25, 0.4062]], "relaxed_in": "r²SCAN+rVV10", "starting_structure": "a calculated one from the Materials Project"}, "values": {"net_doping_per_cm3": [1e+18, 1e+19, 1e+20, 1e+21], "seebeck_coefficient_microvolt_per_K": {"300 K": [301, 143, 51, null], "600 K": [396, 239, 98, null], "900 K": [133, 275, 137, null]}, "seebeck_coefficient_with_scattering_by_density_of_states_microvolt_per_K": {"300 K": [225, 74, 23, null], "600 K": [329, 157, 47, null], "900 K": [272, 210, 73, null]}, "seebeck_coefficient_by_axis_microvolt_per_K": {"a": {"300 K": [281, 119, 44, null], "600 K": [384, 212, 87, null], "900 K": [258, 265, 124, null]}, "b": {"300 K": [353, 184, 57, null], "600 K": [394, 272, 107, null], "900 K": [-21, 275, 147, null]}, "c": {"300 K": [319, 162, 53, null], "600 K": [419, 255, 102, null], "900 K": [163, 289, 142, null]}}, "conductivity_over_relaxation_time_1e18_per_ohm_m_s": {"300 K": [0.13, 1.1, 8.9, null], "600 K": [0.11, 1.0, 8.6, null], "900 K": [0.35, 0.99, 8.1, null]}, "conductivity_over_relaxation_time_by_axis_1e18_per_ohm_m_s": {"a": {"300 K": [0.25, 1.9, 10, null], "600 K": [0.17, 1.4, 9.6, null], "900 K": [0.38, 1.2, 9.0, null]}, "b": {"300 K": [0.063, 0.69, 8.2, null], "600 K": [0.08, 0.75, 7.9, null], "900 K": [0.36, 0.83, 7.6, null]}, "c": {"300 K": [0.095, 0.9, 8.5, null], "600 K": [0.094, 0.88, 8.2, null], "900 K": [0.3, 0.89, 7.8, null]}}, "undoped_seebeck_coefficient_microvolt_per_K": {"300 K": 280, "600 K": 95, "900 K": 49}, "undoped_seebeck_coefficient_with_scattering_by_density_of_states_microvolt_per_K": {"300 K": 743, "600 K": 378, "900 K": 264}, "undoped_seebeck_coefficient_by_axis_microvolt_per_K": {"a": {"300 K": 713, "600 K": 334, "900 K": 216}, "b": {"300 K": -473, "600 K": -201, "900 K": -122}, "c": {"300 K": 520, "600 K": 168, "900 K": 80}}, "undoped_conductivity_over_relaxation_time_1e18_per_ohm_m_s": {"300 K": 9.3e-05, "600 K": 0.033, "900 K": 0.32}, "undoped_conductivity_over_relaxation_time_by_axis_1e18_per_ohm_m_s": {"a": {"300 K": 0.00013, "600 K": 0.038, "900 K": 0.32}, "b": {"300 K": 9.3e-05, "600 K": 0.037, "900 K": 0.37}, "c": {"300 K": 5.6e-05, "600 K": 0.025, "900 K": 0.27}}, "undoped_carriers_of_each_sign_per_cm3": {"300 K": 450000000000000.0, "600 K": 2e+17, "900 K": 2.1e+18}, "fermi_level_below_the_valence_band_top_eV": {"300 K": [-0.02, 0.06, 0.23, null], "600 K": [-0.11, 0.02, 0.22, null], "900 K": [-0.16, -0.05, 0.19, null]}, "conductivity_mass_in_electron_masses": {"300 K": [0.21, 0.25, 0.32, null], "600 K": [0.26, 0.27, 0.33, null], "900 K": [0.3, 0.3, 0.35, null]}, "seebeck_mass_in_electron_masses": {"300 K": [0.22, 0.26, 0.37, null], "600 K": [0.29, 0.31, 0.38, null], "900 K": [0.34, 0.34, 0.39, null]}, "highest_power_factor_over_relaxation_time_1e10_W_per_m_K2_s": {"300 K": 2.7, "600 K": 8.4, "900 K": 15}, "doping_at_that_power_factor_per_cm3": {"300 K": 4e+19, "600 K": 6e+19, "900 K": 1e+20}, "seebeck_coefficient_at_that_power_factor_microvolt_per_K": {"300 K": 86, "600 K": 121, "900 K": 130}, "with_a_coefficient_of_at_least_100_microvolt_per_K": {"highest_power_factor_over_relaxation_time_1e10_W_per_m_K2_s": {"300 K": 2.7}, "doping_at_that_power_factor_per_cm3": {"300 K": 3e+19}, "seebeck_coefficient_at_that_power_factor_microvolt_per_K": {"300 K": 100}}, "gap_of_these_bands_eV": 0.49}, "ground_state": {"method": "r²SCAN+rVV10", "program": "dft", "energy_above_hull_meV_per_atom": 0, "magnetic_order": "none"}, "notes_on_the_results": {"notes": ["HSE06's levels were calculated at every k-point. A rough fit to them, from r²SCAN's bands, served only to choose the first of those k-points.", "The bands have a gap of 0.49 eV, against a gap of 0.44 eV in r²SCAN with spin–orbit coupling. HSE06 was made self-consistent on a thin k-mesh, which can widen a narrow gap by about 0.05 eV.", "Within 0.3 eV of their top, the valence bands have maxima at Γ (one valley) and at Γ (one valley, 0.09 eV lower).", "The sums count the calculated bands' states within 1.2 eV of the band edges, with BoltzTraP2's limit on the Fermi function's argument (fd._FD_XMAX) set to 60. For the second set, our script finds the mean squared velocity at each energy in bins of 0.005 meV, on up to eight randomly shifted k-meshes.", "BoltzTraP2 interpolated the bands from 634 k-points that symmetry leaves distinct, and misses further points near the edges by about 1 meV. The crystal's lattice planes lie up to 8.6 Å apart, so each k-point near a band edge was put on a line of 16 across the zone, at right angles to those planes. As a check, the sums were repeated with lines of half as many, and with a Fourier series that is smoother from one line to the next, each time with other random shifts. That changes the given tables of Seebeck coefficients and conductivities by 5% or less, with a coefficient's size taken as at least 86 μV/K and at most 500.", "The undoped crystal's own electrons and holes change the coefficient by 10 μV/K or more up to 10¹⁸ per cm³ at 600 K and up to 10¹⁹ at 900 K, and the second set's often at heavier doping and lower temperature too. Those values hang on the gap, and on giving electrons and holes the same relaxation time.", "A null Seebeck coefficient at one doping is where the Fermi level would lie over 0.5 eV beyond the gap, which wasn't calculated.", "The highest power factor is sought among the dopings of 10¹⁷ to 10²¹ per cm³ that give the coefficient the carriers' own sign, and leave the Fermi level within 0.5 eV of the gap. At 300 K its coefficient is under 100 μV/K in size, so the carriers' own conduction of heat would leave a poor thermoelectric.", "The remaining notes are on the crystal's structure and ground state.", "Only estimates put some other structures of this formula higher, so one may still be lower. They rest partly on a stored DFT result in the DFT code's r²SCAN, shifted by a fit to the scale of the DFT code's r²SCAN+rVV10, and partly on a structure that a learned potential relaxed, and DFT didn't."]}, "run_times": {"this_property": ["r²SCAN single point, 2 runs (12 atoms): 11 s (45 k-points) and 28 s (128 k-points) on 4 vCPUs (Intel Xeon).", "r²SCAN single point with band energies (12 atoms, 72 k-points, bands at 87 k-points): 10 s on 16 vCPUs (AMD EPYC).", "r²SCAN single point with band energies (12 atoms, 72 k-points, bands at 4 k-points): 13 s on 4 vCPUs (AMD EPYC).", "r²SCAN+SOC single point with band energies, 5 runs (12 atoms, 54 k-points): from 13 s (bands at 14 k-points) to 59 s (bands at 87 k-points) on 16 vCPUs (Intel Xeon), summing to 2.7 min.", "Gaussian-process model of a hybrid's correction to the bands, 4 runs: 1 s each on 4 vCPUs (AMD EPYC), summing to 4 s.", "HSE06+SOC single point with band energies, 3 runs (12 atoms, 12 k-points, light settings): from 95 s (bands at 18 k-points) to 3.1 min (bands at 13 k-points) on 16 vCPUs, summing to 7.2 min.", "HSE06+SOC single point with band energies, 6 runs (12 atoms, 12 k-points, light settings): from 3.7 min (bands at 13 k-points) to 33 min (bands at 142 k-points) on 16 vCPUs (Intel Xeon), summing to 2.2 h.", "BoltzTraP2, band interpolation and Boltzmann transport, 3 runs (12 atoms, 7 bands): from 12 s to 22 s (both of those: 634 irreducible k-points) on 4 vCPUs (Intel Xeon), summing to 55 s.", "BoltzTraP2, band interpolation and search for valleys (12 atoms, 7 bands, 207 irreducible k-points): 8 s on 4 vCPUs (Intel Xeon).", "Together these used 38 vCPU-hours."]}}